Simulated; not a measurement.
{"series": "N2*, on the clean faces of conductors", "what_changes": "the face", "about": "These values are gathered from the members' own records, and the series may have further members that aren't given here. A pair of members is compared in the methods that have both. The methods disagree on it if two put it in opposite orders, each by more than any stated margin, and it's otherwise too close to tell if one is within that margin. Signs are counted likewise. A percentage is null where the mean size is within the margin. Agreement between methods doesn't show that they're right.", "quantities": [{"quantity": "the energy of N2(g) → N2*, in eV", "methods_and_checks": ["Plane-wave PAW DFT. rev-vdW-DF2 made the structures and vibrations, from starts that learned potentials proposed, and r²SCAN+rVV10, optB88-vdW and RPBE are single points on those structures. optB88-vdW is close kin to rev-vdW-DF2, so their agreement shows little, and RPBE has no dispersion, so it binds large fragments too weakly. A star marks what is adsorbed. Each fragment is alone in its cell on a clean face, where a film that grows is crowded and rough. Energies are electronic, with no zero-point energy unless they say so. Against 9 binding energies of H, O and small molecules on Ru, Rh and Ir, derived from measurements, the mean absolute error was 0.33 eV (29% of the mean size) in rev-vdW-DF2, 0.49 (43%) in r²SCAN+rVV10, 0.33 (29%) in optB88-vdW and 0.29 (25%) in RPBE. In rev-vdW-DF2, all of them were too strong. RPBE's error is mostly that of NH₃ and two alkanes, which it binds too weakly or not at all. In rev-vdW-DF2, 7 differences between them of over 0.2 eV (0.61 on average) were 25% off, and 100% had the right sign. So rev-vdW-DF2 missed our pass mark (0.2 eV and 25%, with differences under 50% off and 85% right in sign). Trends between faces are barely tested. No measured case had a halogen, a precursor or a large ligand, or was on Mo or a compound."], "members": [{"member": "Al₃Sc(111)", "rev-vdW-DF2": -0.91, "r²SCAN+rVV10": -0.94, "optB88-vdW": -1.06, "RPBE": 0.44}, {"member": "Al₃Ta(110)", "rev-vdW-DF2": -0.12, "r²SCAN+rVV10": -0.02, "optB88-vdW": -0.14, "RPBE": 0.71}, {"member": "Al₃Ti(110)", "rev-vdW-DF2": -0.74, "r²SCAN+rVV10": -0.68, "optB88-vdW": -0.79, "RPBE": 0.15}, {"member": "C49-TiSi₂(021)", "rev-vdW-DF2": -0.41, "r²SCAN+rVV10": -0.36, "optB88-vdW": -0.33, "RPBE": 0.46}, {"member": "C54-TiSi₂(111)", "rev-vdW-DF2": -0.35, "r²SCAN+rVV10": -0.34, "optB88-vdW": -0.35, "RPBE": 0.09}, {"member": "C54-TiSi₂(131)", "rev-vdW-DF2": -0.82, "r²SCAN+rVV10": -0.79, "optB88-vdW": -0.82, "RPBE": -0.14}, {"member": "Co(0001)", "rev-vdW-DF2": -0.58, "r²SCAN+rVV10": -0.59, "optB88-vdW": -0.57, "RPBE": -0.12}, {"member": "CoAl(110)", "rev-vdW-DF2": -0.94, "r²SCAN+rVV10": -1.07, "optB88-vdW": -0.91, "RPBE": -0.5}, {"member": "CoSi(100)", "rev-vdW-DF2": -1.0, "r²SCAN+rVV10": -1.11, "optB88-vdW": -0.99, "RPBE": -0.6}, {"member": "CoSi₂(110)", "rev-vdW-DF2": -0.66, "r²SCAN+rVV10": -0.71, "optB88-vdW": -0.68, "RPBE": -0.3}, {"member": "CoSi₂(111)", "rev-vdW-DF2": -0.09, "r²SCAN+rVV10": -0.1, "optB88-vdW": -0.13, "RPBE": 0.04}, {"member": "CsCl-type RuSi(110)", "rev-vdW-DF2": -0.55, "r²SCAN+rVV10": -0.59, "optB88-vdW": -0.53, "RPBE": -0.13}, {"member": "Cu(111)", "rev-vdW-DF2": -0.07, "r²SCAN+rVV10": -0.1, "optB88-vdW": -0.1, "RPBE": 0.06}, {"member": "D0₂₃-ZrAl₃(110)", "rev-vdW-DF2": -0.76, "r²SCAN+rVV10": -0.64, "optB88-vdW": -0.8, "RPBE": 0.07}, {"member": "HfN(100)", "rev-vdW-DF2": -0.69, "r²SCAN+rVV10": -0.78, "optB88-vdW": -0.75, "RPBE": -0.34}, {"member": "HfSi(210)", "rev-vdW-DF2": -0.72, "r²SCAN+rVV10": -0.74, "optB88-vdW": -0.75, "RPBE": -0.35}, {"member": "Ir(100)", "rev-vdW-DF2": -0.7, "r²SCAN+rVV10": -0.82, "optB88-vdW": -0.68, "RPBE": -0.28}, {"member": "Ir(111)", "rev-vdW-DF2": -0.62, "r²SCAN+rVV10": -0.77, "optB88-vdW": -0.6, "RPBE": -0.18}, {"member": "Ir(211)", "rev-vdW-DF2": -0.99, "r²SCAN+rVV10": -1.13, "optB88-vdW": -0.95, "RPBE": -0.62}, {"member": "IrAl(110)", "rev-vdW-DF2": -0.6, "r²SCAN+rVV10": -0.71, "optB88-vdW": -0.55, "RPBE": -0.2}, {"member": "IrSi(011)", "rev-vdW-DF2": -0.12, "r²SCAN+rVV10": -0.15, "optB88-vdW": -0.15, "RPBE": 0.05}, {"member": "MnP-type RhSi(011)", "rev-vdW-DF2": -0.11, "r²SCAN+rVV10": -0.13, "optB88-vdW": -0.15, "RPBE": 0.05}, {"member": "Mo(110)", "rev-vdW-DF2": -1.61, "r²SCAN+rVV10": -1.8, "optB88-vdW": -1.5, "RPBE": -0.78}, {"member": "Mo(111)", "rev-vdW-DF2": -1.41, "r²SCAN+rVV10": -1.54, "optB88-vdW": -1.26, "RPBE": -0.43}, {"member": "Mo(321)", "rev-vdW-DF2": -1.91, "r²SCAN+rVV10": -2.03, "optB88-vdW": -1.79, "RPBE": -0.99}, {"member": "Mo₅Si₃(110)", "rev-vdW-DF2": -0.49, "r²SCAN+rVV10": -0.5, "optB88-vdW": -0.5, "RPBE": -0.05}, {"member": "NbSi₂(10-12)", "rev-vdW-DF2": -0.45, "r²SCAN+rVV10": -0.45, "optB88-vdW": -0.44, "RPBE": -0.04}, {"member": "Ni(111)", "rev-vdW-DF2": -0.53, "r²SCAN+rVV10": -0.59, "optB88-vdW": -0.53, "RPBE": -0.09}, {"member": "NiAl(100)", "rev-vdW-DF2": -1.0, "r²SCAN+rVV10": -1.09, "optB88-vdW": -1.08, "RPBE": -0.14}, {"member": "NiAl(110)", "rev-vdW-DF2": -0.16, "r²SCAN+rVV10": -0.24, "optB88-vdW": -0.15, "RPBE": 0.22}, {"member": "NiSi(010)", "rev-vdW-DF2": -0.34, "r²SCAN+rVV10": -0.4, "optB88-vdW": -0.34, "RPBE": 0.04}, {"member": "NiSi(111)", "rev-vdW-DF2": -0.29, "r²SCAN+rVV10": -0.42, "optB88-vdW": -0.25, "RPBE": 0.59}, {"member": "NiSi₂(111)", "rev-vdW-DF2": -0.09, "r²SCAN+rVV10": -0.1, "optB88-vdW": -0.13, "RPBE": 0.04}, {"member": "Ni₂Al₃(10-11)", "rev-vdW-DF2": -1.24, "r²SCAN+rVV10": -1.36, "optB88-vdW": -1.35, "RPBE": -0.41}, {"member": "Pt(111)", "rev-vdW-DF2": -0.31, "r²SCAN+rVV10": -0.45, "optB88-vdW": -0.28, "RPBE": 0.15}, {"member": "PtSi(011)", "rev-vdW-DF2": -0.11, "r²SCAN+rVV10": -0.12, "optB88-vdW": -0.15, "RPBE": 0.04}, {"member": "Rh(100)", "rev-vdW-DF2": -0.74, "r²SCAN+rVV10": -0.94, "optB88-vdW": -0.65, "RPBE": 0.09}, {"member": "Rh(111)", "rev-vdW-DF2": -0.64, "r²SCAN+rVV10": -0.76, "optB88-vdW": -0.63, "RPBE": -0.21}, {"member": "Rh(211)", "rev-vdW-DF2": -0.83, "r²SCAN+rVV10": -0.94, "optB88-vdW": -0.82, "RPBE": -0.47}, {"member": "RhAl(110)", "rev-vdW-DF2": -0.56, "r²SCAN+rVV10": -0.65, "optB88-vdW": -0.53, "RPBE": -0.16}, {"member": "Ru(0001)", "rev-vdW-DF2": -0.74, "r²SCAN+rVV10": -0.84, "optB88-vdW": -0.73, "RPBE": -0.31}, {"member": "Ru(10-11)", "rev-vdW-DF2": -0.94, "r²SCAN+rVV10": -1.06, "optB88-vdW": -0.83, "RPBE": -0.08}, {"member": "Ru(10-15)", "rev-vdW-DF2": -1.05, "r²SCAN+rVV10": -1.2, "optB88-vdW": -0.9, "RPBE": -0.12}, {"member": "RuAl(100)", "rev-vdW-DF2": -0.72, "r²SCAN+rVV10": -0.71, "optB88-vdW": -0.72, "RPBE": 0.11}, {"member": "RuAl(110)", "rev-vdW-DF2": -0.93, "r²SCAN+rVV10": -0.99, "optB88-vdW": -0.91, "RPBE": -0.52}, {"member": "ScSi(010)", "rev-vdW-DF2": -0.76, "r²SCAN+rVV10": -0.73, "optB88-vdW": -0.82, "RPBE": -0.24}, {"member": "TaSi₂(10-12)", "rev-vdW-DF2": -0.4, "r²SCAN+rVV10": -0.41, "optB88-vdW": -0.39, "RPBE": 0.02}, {"member": "TiN(100)", "rev-vdW-DF2": -0.47, "r²SCAN+rVV10": -0.54, "optB88-vdW": -0.52, "RPBE": -0.09}, {"member": "TiSi(210)", "rev-vdW-DF2": -0.69, "r²SCAN+rVV10": -0.68, "optB88-vdW": -0.71, "RPBE": -0.29}, {"member": "Ti₅Si₃(0001)", "note": "It has no spin in r²SCAN+rVV10, which would make the slab a stronger magnet. Its energy includes rev-vdW-DF2's change with spin less the clean slab's, of -0.01 eV. It had the program's warning on its electronic state: unconfirmed state.", "rev-vdW-DF2": -2.48, "r²SCAN+rVV10": -2.58, "optB88-vdW": -2.37, "RPBE": -1.49}, {"member": "W(110)", "rev-vdW-DF2": -1.7, "r²SCAN+rVV10": -2.02, "optB88-vdW": -1.55, "RPBE": -0.9}, {"member": "ZrSi₂(021)", "rev-vdW-DF2": -0.37, "r²SCAN+rVV10": -0.35, "optB88-vdW": -0.38, "RPBE": 0.03}, {"member": "hexagonal MoSi₂(10-11)", "note": "It moves an atom of the slab by 1.14 Å, so it doesn't simply lie on the face as that was cut.", "rev-vdW-DF2": -0.14, "r²SCAN+rVV10": -0.19, "optB88-vdW": -0.13, "RPBE": 0.52}, {"member": "tetragonal MoSi₂(110)", "rev-vdW-DF2": -1.01, "r²SCAN+rVV10": -1.01, "optB88-vdW": -1.0, "RPBE": -0.56}, {"member": "tetragonal MoSi₂(112)", "rev-vdW-DF2": -0.12, "r²SCAN+rVV10": -0.12, "optB88-vdW": -0.16, "RPBE": 0.06}, {"member": "tetragonal WSi₂(112)", "rev-vdW-DF2": -0.13, "r²SCAN+rVV10": -0.13, "optB88-vdW": -0.16, "RPBE": 0.06}, {"member": "β-Mo₂N(001)", "rev-vdW-DF2": -1.45, "r²SCAN+rVV10": -1.52, "optB88-vdW": -1.38, "RPBE": -0.55}, {"member": "γ-TiAl(110)", "rev-vdW-DF2": -1.24, "r²SCAN+rVV10": -1.24, "optB88-vdW": -1.27, "RPBE": -0.26}, {"member": "δ-Ni₂Si(100)", "rev-vdW-DF2": -0.91, "r²SCAN+rVV10": -1.02, "optB88-vdW": -0.88, "RPBE": -0.56}, {"member": "ε-TaN(10-11)", "rev-vdW-DF2": -1.8, "r²SCAN+rVV10": -2.04, "optB88-vdW": -1.78, "RPBE": -0.93}, {"member": "η₂-CuAl(001)", "rev-vdW-DF2": -0.2, "r²SCAN+rVV10": -0.22, "optB88-vdW": -0.24, "RPBE": 0.11}, {"member": "θ-CuAl₂(001)", "note": "It moves an atom of the slab by 0.81 Å, so it doesn't simply lie on the face as that was cut.", "rev-vdW-DF2": -0.45, "r²SCAN+rVV10": -0.38, "optB88-vdW": -0.61, "RPBE": 0.28}, {"member": "θ-CuAl₂(101)", "rev-vdW-DF2": -0.08, "r²SCAN+rVV10": -0.08, "optB88-vdW": -0.12, "RPBE": 0.03}], "agreement": {"margin": 0.05, "all methods but RPBE": {"on_each_member's_sign": {"agree": 62, "disagree": 0, "too_close_to_tell": 1}, "on_each_pair's_order": {"agree": 1651, "disagree": 55, "too_close_to_tell": 247}}, "all methods": {"on_each_member's_sign": {"agree": 35, "disagree": 17, "too_close_to_tell": 11}, "on_each_pair's_order": {"agree": 1340, "disagree": 313, "too_close_to_tell": 300}}, "r²SCAN+rVV10 against rev-vdW-DF2": {"on_each_member's_sign": {"agree": 62, "disagree": 0, "too_close_to_tell": 1}, "on_each_pair's_order": {"agree": 1703, "disagree": 19, "too_close_to_tell": 231}, "mean_difference": -0.0583, "mean_absolute_difference_as_percent_of_the_mean_size": 10.6, "mean_absolute_difference_in_changes_between_members_as_percent_of_their_mean_size": 16.3}, "optB88-vdW against rev-vdW-DF2": {"on_each_member's_sign": {"agree": 63, "disagree": 0}, "on_each_pair's_order": {"agree": 1726, "disagree": 9, "too_close_to_tell": 218}, "mean_difference": 0.00508, "mean_absolute_difference_as_percent_of_the_mean_size": 6.5, "mean_absolute_difference_in_changes_between_members_as_percent_of_their_mean_size": 12.5}, "RPBE against rev-vdW-DF2": {"on_each_member's_sign": {"agree": 35, "disagree": 17, "too_close_to_tell": 11}, "on_each_pair's_order": {"agree": 1404, "disagree": 250, "too_close_to_tell": 299}, "mean_difference": 0.542, "mean_absolute_difference_as_percent_of_the_mean_size": 77.5, "mean_absolute_difference_in_changes_between_members_as_percent_of_their_mean_size": 57.4}}}]}